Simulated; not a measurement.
{"formula": "V2Al3", "space_group": "P4/m", "property": "Bader charges", "method": {"name": "r²SCAN, with Bader's analysis of the density", "program": "our DFT code", "known_error": "In our tests on over 100 crystals, our DFT code's and VASP's mean charges of an element differed by 0.01 e in the median, and by about 0.3 e at most, in perchlorates, where our DFT code's match a calculation with all the electrons."}, "notes": ["Sites are numbered by element in the order of the structure's list, and are given only where an element's atoms differ by 0.05 e or more.", "A Bader charge is not an oxidation state: in a salt it's usually smaller, and in an alloy it also counts how the atoms share the space.", "Our own script averages the atoms' charges, and gives any maximum of the density on a bond between two like atoms of a non-metal or metalloid to those atoms.", "Electrons between the atoms, as in an electride, count as an atom's unless the density has a maximum there."], "values": {"mean_charges_e": {"V": 0.11, "Al": -0.07}, "charges_of_unlike_sites_e": {"Al1": -0.01, "Al2": 0.12, "Al3": -0.14}, "mean_basin_volumes_Å3": {"V": 14.0, "Al": 14.4}}, "structure": {"cell": {"a": 6.038, "c": 3.908}, "sites": [["V", "4j", 0.199, 0.3831, 0], ["Al", "1a", 0, 0, 0], ["Al", "1d", 0.5, 0.5, 0.5], ["Al", "4k", 0.1017, 0.6887, 0.5]], "relaxed_in": "r²SCAN", "starting_structure": "a calculated one from the Open Quantum Materials Database"}, "ground_state": {"method": "r²SCAN", "program": "our DFT code", "energy_above_hull_meV_per_atom": 57, "magnetic_order": "none"}, "notes_on_the_results": {"notes": ["The remaining notes are on the crystal's structure and ground state.", "Another structure of this formula, one from Alexandria in space group C2/m, lies 14 meV per atom below the crystal."]}, "run_times": {"this_property": ["Our DFT code, r²SCAN single point with Bader charges (10 atoms, 576 k-points): 43 s on 4 vCPUs (Intel Xeon)."]}}